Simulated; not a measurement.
{"formula": "RbMnTiCl6", "space_group": "C2/c", "property": "band gap", "method": {"name": "HSE06, without phonons or spin–orbit coupling", "program": "dft", "known_error": "In our tests on 44 magnetic insulators of 3d metals, HSE06 missed the measured gap, mostly an edge of absorption, by 0.7 eV on average, and was usually too wide."}, "notes": ["HSE06's band edges were sought on its k-mesh, at points where the ground state's bands lie at or near their edges, and where its own levels pointed to a narrower gap. So a place that symmetry doesn't fix is usually taken from those bands, and is only rough.", "Excitations within a partly filled d shell can absorb light far below this gap.", "Coordinates of k are in the reciprocal axes of the conventional cell.", "The remaining notes are on the crystal's structure and ground state.", "The crystal's structure is within 0.1 Å of space group P-31c.", "r²SCAN+U+rVV10 can choose the wrong magnetic order, or give one to a crystal that really has none.", "With a U, an order of the d orbitals can distort a crystal far more than it really does."], "caution": "The crystal's structure or ground state is in some doubt; see the notes after the results.", "values": {"band_gap_eV": 2.74, "gap_type": "direct", "valence_top_at": "near k = (0.49, 0.11, 0.34)", "conduction_bottom_at": "near k = (0.49, 0.11, 0.34)", "least_direct_gap_eV": 2.74, "sizes_of_the_largest_moments_within_atomic_spheres_μB": {"Mn": 4.49, "Ti": 0.84}}, "structure": {"cell": {"a": 6.483, "b": 11.2, "c": 14.295, "beta": 90.27}, "sites": [["Rb", "4a", 0, 0, 0], ["Mn", "4e", 0, 0.3297, 0.25], ["Ti", "4e", 0, 0.6663, 0.25], ["Cl", "8f", 0.1299, 0.4957, 0.8477], ["Cl", "8f", 0.1763, 0.1884, 0.8481], ["Cl", "8f", 0.195, 0.1838, 0.3506]], "relaxed_in": "r²SCAN+U+rVV10 (U = 1.7 eV on Mn and 1.4 eV on Ti)", "starting_structure": "a calculated one from the Alexandria database"}, "ground_state": {"method": "r²SCAN+U+rVV10", "program": "dft", "energy_above_hull_meV_per_atom": 22, "band_gap_eV": 1.72, "magnetic_order": "ferromagnetic", "kind_of_order_is_decided_in_this_method": false}, "notes_on_the_results": {"notes": ["Both edges belong to the majority spin.", "The valence bands are as high at the zone-boundary point k = (0.5, 0.5, −0.5), to within 0.01 eV.", "The remaining notes are on the crystal's structure and ground state.", "The crystal's relaxation began in space group P-31c with 18 atoms in the primitive cell, and didn't keep that symmetry.", "The magnetic order is undecided, since the lowest states are too close to rank with confidence."]}, "run_times": {"this_property": ["HSE06 single point with band energies (18 atoms, 24 k-points, bands at 4 k-points, spin-polarised): 89 s on 32 vCPUs (Intel Xeon)."]}}